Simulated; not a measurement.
{"series": "Ions by the loss of StBu from MCl3(StBu), in the gas", "what_changes": "the central atom, M", "about": "These values are gathered from the members' own records, and the series may have further members that aren't given here. A pair of members is compared in the methods that have both. The methods disagree on it if two put it in opposite orders, each by more than any stated margin, and it's otherwise too close to tell if one is within that margin. Signs are counted likewise. A percentage is null where the mean size is within the margin. Agreement between methods doesn't show that they're right.", "quantities": [{"quantity": "the threshold at 0 K of dissociative attachment, with the electron on what is lost, in eV", "methods_and_checks": ["A threshold is the least energy that an electron has to bring for the parts at rest, with no barrier or resonance calculated, and a negative one means that the step gives out energy. Single points in PySCF, in a triple-zeta basis with diffuse functions (quadruple zeta for CCSD(T)), on ωB97X-D3(BJ) structures, with a shared spin–orbit shift and, unless the value is vertical, zero-point energy. A member may never have been made. Each ion has the lowest form that any start reached. Other isomers weren't searched for, and may lie lower. Thresholds of attachment aren't checked against measurements."], "members": [{"member": "e⁻ + TiCl3(StBu) → TiCl3 + StBu⁻", "note": "ωB97M-V lies 0.33 eV outside the other functionals' range for this value, so the main value is unsure. In smaller compounds of transition metals where it did so, CCSD(T) usually lay towards the others.", "ωB97M-V": 0.45, "PBE0-D3(BJ)": 0.79, "r²SCAN-D4": 1.03, "B2GP-PLYP-D3(BJ)": 1.09}, {"member": "e⁻ + ZrCl3(StBu) → ZrCl3 + StBu⁻", "ωB97M-V": 1.54, "PBE0-D3(BJ)": 1.7, "r²SCAN-D4": 1.66, "B2GP-PLYP-D3(BJ)": 1.82}, {"member": "e⁻ + HfCl3(StBu) → HfCl3 + StBu⁻", "ωB97M-V": 1.91, "PBE0-D3(BJ)": 2.0, "r²SCAN-D4": 1.94, "B2GP-PLYP-D3(BJ)": 2.11}, {"member": "e⁻ + SiCl3(StBu) → SiCl3 + StBu⁻", "ωB97M-V": 1.75, "PBE0-D3(BJ)": 1.71, "r²SCAN-D4": 1.57, "B2GP-PLYP-D3(BJ)": 1.74, "CCSD(T)": 1.71}, {"member": "e⁻ + GeCl3(StBu) → GeCl3 + StBu⁻", "ωB97M-V": 1.03, "PBE0-D3(BJ)": 1.1, "r²SCAN-D4": 0.97, "B2GP-PLYP-D3(BJ)": 1.17}, {"member": "e⁻ + SnCl3(StBu) → SnCl3 + StBu⁻", "ωB97M-V": 0.81, "PBE0-D3(BJ)": 0.86, "r²SCAN-D4": 0.72, "B2GP-PLYP-D3(BJ)": 0.91}], "agreement": {"margin": 0.05, "all methods": {"on_each_member's_sign": {"agree": 6, "disagree": 0}, "on_each_pair's_order": {"agree": 12, "disagree": 3}}, "PBE0-D3(BJ) against ωB97M-V": {"on_each_member's_sign": {"agree": 6, "disagree": 0}, "on_each_pair's_order": {"agree": 14, "disagree": 0, "too_close_to_tell": 1}, "mean_difference": 0.112, "mean_absolute_difference_as_percent_of_the_mean_size": 10.0, "mean_absolute_difference_in_changes_between_members_as_percent_of_their_mean_size": 21.2}, "r²SCAN-D4 against ωB97M-V": {"on_each_member's_sign": {"agree": 6, "disagree": 0}, "on_each_pair's_order": {"agree": 12, "disagree": 3}, "mean_difference": 0.0667, "mean_absolute_difference_as_percent_of_the_mean_size": 14.2, "mean_absolute_difference_in_changes_between_members_as_percent_of_their_mean_size": 42.5}, "B2GP-PLYP-D3(BJ) against ωB97M-V": {"on_each_member's_sign": {"agree": 6, "disagree": 0}, "on_each_pair's_order": {"agree": 13, "disagree": 2}, "mean_difference": 0.225, "mean_absolute_difference_as_percent_of_the_mean_size": 18.3, "mean_absolute_difference_in_changes_between_members_as_percent_of_their_mean_size": 36.2}}}, {"quantity": "the threshold at 0 K of dissociative ionisation, in eV", "methods_and_checks": ["A threshold is the least energy that an electron has to bring for the parts at rest, with no barrier or resonance calculated, and a negative one means that the step gives out energy. Single points in PySCF, in a triple-zeta basis with diffuse functions (quadruple zeta for CCSD(T)), on ωB97X-D3(BJ) structures, with a shared spin–orbit shift and, unless the value is vertical, zero-point energy. A member may never have been made. Each ion has the lowest form that any start reached. Other isomers weren't searched for, and may lie lower. The check that follows covers only the members that are marked as within it. On 16 measured thresholds of dissociative ionisation (of halomethanes, three hydrides and three carbonyls), ωB97M-V is off by a mean of 0.25 eV (2.1%), which passes the limit of 3% that was set beforehand, as do its trends."], "members": [{"member": "e⁻ + TiCl3(StBu) → TiCl3⁺ + StBu + 2 e⁻", "ωB97M-V": 11.68, "PBE0-D3(BJ)": 11.69, "r²SCAN-D4": 11.65, "B2GP-PLYP-D3(BJ)": 11.82}, {"member": "e⁻ + ZrCl3(StBu) → ZrCl3⁺ + StBu + 2 e⁻", "ωB97M-V": 11.47, "PBE0-D3(BJ)": 11.43, "r²SCAN-D4": 11.39, "B2GP-PLYP-D3(BJ)": 11.62}, {"member": "e⁻ + HfCl3(StBu) → HfCl3⁺ + StBu + 2 e⁻", "ωB97M-V": 11.73, "PBE0-D3(BJ)": 11.68, "r²SCAN-D4": 11.68, "B2GP-PLYP-D3(BJ)": 11.84}, {"member": "e⁻ + SiCl3(StBu) → SiCl3⁺ + StBu + 2 e⁻", "ωB97M-V": 11.55, "PBE0-D3(BJ)": 11.58, "r²SCAN-D4": 11.5, "B2GP-PLYP-D3(BJ)": 11.55, "CCSD(T)": 11.61}, {"member": "e⁻ + GeCl3(StBu) → GeCl3⁺ + StBu + 2 e⁻", "ωB97M-V": 11.56, "PBE0-D3(BJ)": 11.56, "r²SCAN-D4": 11.52, "B2GP-PLYP-D3(BJ)": 11.6}, {"member": "e⁻ + SnCl3(StBu) → SnCl3⁺ + StBu + 2 e⁻", "ωB97M-V": 11.53, "PBE0-D3(BJ)": 11.48, "r²SCAN-D4": 11.46, "B2GP-PLYP-D3(BJ)": 11.56}], "agreement": {"margin": 0.05, "all methods": {"on_each_member's_sign": {"agree": 6, "disagree": 0}, "on_each_pair's_order": {"agree": 8, "disagree": 2, "too_close_to_tell": 5}}, "PBE0-D3(BJ) against ωB97M-V": {"on_each_member's_sign": {"agree": 6, "disagree": 0}, "on_each_pair's_order": {"agree": 10, "disagree": 0, "too_close_to_tell": 5}, "mean_difference": -0.0167, "mean_absolute_difference_as_percent_of_the_mean_size": 0.3, "mean_absolute_difference_in_changes_between_members_as_percent_of_their_mean_size": 35.2}, "r²SCAN-D4 against ωB97M-V": {"on_each_member's_sign": {"agree": 6, "disagree": 0}, "on_each_pair's_order": {"agree": 11, "disagree": 0, "too_close_to_tell": 4}, "mean_difference": -0.0533, "mean_absolute_difference_as_percent_of_the_mean_size": 0.5, "mean_absolute_difference_in_changes_between_members_as_percent_of_their_mean_size": 19.3}, "B2GP-PLYP-D3(BJ) against ωB97M-V": {"on_each_member's_sign": {"agree": 6, "disagree": 0}, "on_each_pair's_order": {"agree": 8, "disagree": 2, "too_close_to_tell": 5}, "mean_difference": 0.0783, "mean_absolute_difference_as_percent_of_the_mean_size": 0.7, "mean_absolute_difference_in_changes_between_members_as_percent_of_their_mean_size": 65.3}}}, {"quantity": "the threshold at 0 K of dissociative attachment, with the electron on what remains, in eV", "methods_and_checks": ["A threshold is the least energy that an electron has to bring for the parts at rest, with no barrier or resonance calculated, and a negative one means that the step gives out energy. Single points in PySCF, in a triple-zeta basis with diffuse functions (quadruple zeta for CCSD(T)), on ωB97X-D3(BJ) structures, with a shared spin–orbit shift and, unless the value is vertical, zero-point energy. A member may never have been made. Each ion has the lowest form that any start reached. Other isomers weren't searched for, and may lie lower. Thresholds of attachment aren't checked against measurements."], "members": [{"member": "e⁻ + TiCl3(StBu) → TiCl3⁻ + StBu", "note": "ωB97M-V lies 0.35 eV outside the other functionals' range for this value, so the main value is unsure. In smaller compounds of transition metals where it did so, CCSD(T) usually lay towards the others.", "ωB97M-V": 0.32, "PBE0-D3(BJ)": 0.67, "r²SCAN-D4": 1.14, "B2GP-PLYP-D3(BJ)": 1.06}, {"member": "e⁻ + ZrCl3(StBu) → ZrCl3⁻ + StBu", "note": "The methods disagree on the spin of ZrCl3⁻: the triplet is lower in PBE0-D3(BJ), by up to 0.02 eV. The relaxed ZrCl3⁻ is taken as the singlet in every method. In the reference determinant of B2GP-PLYP-D3(BJ), ZrCl3⁻ is a mixture of spins (⟨S²⟩ is 0.62, against 0.00 for a pure singlet), which makes B2GP-PLYP-D3(BJ) less sure.", "ωB97M-V": 2.17, "PBE0-D3(BJ)": 2.33, "r²SCAN-D4": 2.33, "B2GP-PLYP-D3(BJ)": 2.49}, {"member": "e⁻ + HfCl3(StBu) → HfCl3⁻ + StBu", "ωB97M-V": 2.62, "PBE0-D3(BJ)": 2.73, "r²SCAN-D4": 2.8, "B2GP-PLYP-D3(BJ)": 2.76}, {"member": "e⁻ + SiCl3(StBu) → SiCl3⁻ + StBu", "ωB97M-V": 0.77, "PBE0-D3(BJ)": 0.84, "r²SCAN-D4": 0.83, "B2GP-PLYP-D3(BJ)": 0.87, "CCSD(T)": 0.86}, {"member": "e⁻ + GeCl3(StBu) → GeCl3⁻ + StBu", "ωB97M-V": -0.8, "PBE0-D3(BJ)": -0.71, "r²SCAN-D4": -0.79, "B2GP-PLYP-D3(BJ)": -0.66}, {"member": "e⁻ + SnCl3(StBu) → SnCl3⁻ + StBu", "ωB97M-V": -1.23, "PBE0-D3(BJ)": -1.2, "r²SCAN-D4": -1.29, "B2GP-PLYP-D3(BJ)": -1.25}], "agreement": {"margin": 0.05, "all methods": {"on_each_member's_sign": {"agree": 6, "disagree": 0}, "on_each_pair's_order": {"agree": 14, "disagree": 1}}, "PBE0-D3(BJ) against ωB97M-V": {"on_each_member's_sign": {"agree": 6, "disagree": 0}, "on_each_pair's_order": {"agree": 15, "disagree": 0}, "mean_difference": 0.135, "mean_absolute_difference_as_percent_of_the_mean_size": 10.2, "mean_absolute_difference_in_changes_between_members_as_percent_of_their_mean_size": 6.6}, "r²SCAN-D4 against ωB97M-V": {"on_each_member's_sign": {"agree": 6, "disagree": 0}, "on_each_pair's_order": {"agree": 14, "disagree": 1}, "mean_difference": 0.195, "mean_absolute_difference_as_percent_of_the_mean_size": 16.3, "mean_absolute_difference_in_changes_between_members_as_percent_of_their_mean_size": 17.5}, "B2GP-PLYP-D3(BJ) against ωB97M-V": {"on_each_member's_sign": {"agree": 6, "disagree": 0}, "on_each_pair's_order": {"agree": 14, "disagree": 1}, "mean_difference": 0.237, "mean_absolute_difference_as_percent_of_the_mean_size": 18.5, "mean_absolute_difference_in_changes_between_members_as_percent_of_their_mean_size": 15.6}}}]}